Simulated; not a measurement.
{"formula": "Na2ZnGe2Se6", "space_group": "I4/mcm", "property": "relaxed structure and ground state", "method": {"name": "BEEF-vdW", "program": "VASP 6.6.1", "in_general": "The crystal is relaxed with density functional theory in VASP, a plane-wave PAW code, using BEEF-vdW, a nonlocal van der Waals functional that was trained on molecules, solids and surfaces, with spin. DFT starts from a learned potential's guess (PET-MAD or PET-OMat) where that lies near the starting structure, and from the starting structure too where the guess goes far. A few collinear magnetic orders are tried wherever a moment survives, and the relaxation keeps the starting symmetry unless such an order lowers it. All this is at 0 K, for perfectly ordered crystals, without zero-point energy, spin–orbit coupling or a Hubbard U. VASP gives the energies, forces and stresses, and our own optimiser moves the atoms and the cell, with the stress corrected for the finite cutoff."}, "values": {"volume_Å3_per_atom": 27.78, "density_g_per_cm3": 3.97, "formation_energy_eV_per_atom": -0.628, "band_gap_eV": 1.37, "least_direct_gap_eV": 1.45, "magnetic_order": "none"}, "structure": {"cell": {"a": 7.98, "c": 19.194}, "sites": [["Na", "8f", 0, 0, 0.123], ["Zn", "4b", 0, 0.5, 0.25], ["Ge", "8g", 0, 0.5, 0.0846], ["Se", "8h", 0.1616, 0.6616, 0], ["Se", "16l", 0.1661, 0.6661, 0.3387]], "relaxed_in": "BEEF-vdW", "starting_structure": "a measured one from the Crystallography Open Database", "before_relaxation": {"space_group": "I4/mcm", "cell": {"a": 7.757, "c": 18.734}, "sites": [["Na", "8f", 0, 0, 0.1171], ["Zn", "4b", 0, 0.5, 0.25], ["Ge", "8g", 0, 0.5, 0.0853], ["Se", "8h", 0.1623, 0.6623, 0], ["Se", "16l", 0.1683, 0.6683, 0.3386]]}}, "measured": ["Measured at an unlisted temperature: a = 7.757 Å and c = 18.734 Å (Zhou et al., Dalton Transactions, 2016; COD 7038847). The relaxed volume is 8.4% larger. In the measured cell, the relaxed fractional coordinates put every atom within 0.12 Å of its measured place."], "notes_on_the_results": {"notes": ["Relaxed Na₂ZnGe₂Se₆: space group I4/mcm, 22 atoms in the primitive cell, 27.78 Å³ per atom, 3.97 g/cm³", "Neighbours: Na has 4 Se at 3.07 Å [NaSe₄, all to one side, with angles of 87 and 152°]. Zn has 4 Se at 2.53 Å [ZnSe₄ tetrahedron, angles 95 to 117°]. Ge has 4 Se (2 at 2.38 and 2 at 2.44 Å) [GeSe₄ tetrahedron, angles 97 to 114°]. Se1 has 2 Ge at 2.44 Å (83° apart). Se2 has 1 Ge at 2.38 Å, 1 Zn at 2.53 Å (Ge–Se–Zn 80°) and 2 Na at 3.07 Å. The shortest Zn–Ge distance is 3.17 Å and Ge–Ge 3.25 Å.", "Formation energy: −0.628 eV per atom, from bcc Na (space group Im-3m), hcp Zn (space group P6_3/mmc), Ge (space group Fd-3m) and trigonal Se (space group P3_121).", "Magnetism: no moments survive from a start with parallel spins.", "Band gap (BEEF-vdW): 1.37 eV, indirect, from a point near k = (0.23, 0.23, 0) to the zone-boundary point k = (0, 0, 1). The least direct gap is 1.45 eV, at the zone-boundary point k = (0, 0, 1). Here k is in the reciprocal axes of the conventional cell."]}, "run_times": {"this_calculation": ["VASP, BEEF-vdW single point, 2 runs (22 atoms): 59 s (9 k-points, spin-polarised, light settings) and 2.2 min (32 k-points) on 32 vCPUs.", "The learned potential PET-OMat, finite-difference Hessian to precondition DFT's relaxation (22 atoms): 13 s on 4 vCPUs (Intel Xeon).", "VASP, BEEF-vdW relaxation (22 atoms, 9 k-points, 8 steps): 4.1 min on 32 vCPUs (Intel Xeon).", "VASP, BEEF-vdW single point with band energies (22 atoms, 16 k-points, bands at 57 k-points): 6.7 min on 32 vCPUs (AMD EPYC).", "Together these used 7.5 vCPU-hours."]}}